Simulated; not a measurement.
{"material": "amorphous Si₆₃H₂₈C₉ at 2.246 g/cm³", "family": "covalent amorphous films", "design": {"base": "Si", "second": "C", "second_percent": 9, "third": "H", "third_percent": 28, "fourth": null, "fourth_percent": 0, "packing": 101}, "nominal_atomic_percent": {"C": 9.0, "H": 28.0, "Si": 63.0}, "method": "One cell of this glass, which learned potentials quenched from the melt and DFT then relaxed. One cell's values scatter about the glass's. Springs hindered gas molecules from forming while it was hot, and where there is Si they also hinder any O from bonding to C or H. The density is an input. So fast a quench leaves far more dangling bonds than a real film has, and the composition may really crystallise or unmix. VASP then calculated the cells in r²SCAN+rVV10 at one k-point, without spin. A cell counts as relaxed if no force is over 0.15 eV/Å. A learned potential proposes how the ions follow a strain or a field, and directions in which it slides are pinned. That can leave one cell's modulus a fifth too high. The moduli are Voigt's averages, an upper bound. Neighbours are counted within 0.4 Å of the sum of their covalent radii but not across four-membered rings, and their means are over the atoms other than hydrogen. The mean bond length averages each kind of bond's median, and leaves out bonds to hydrogen. The formation energy is from the elements' crystals and molecules, whose runs had their own cutoff and k-meshes, with no correction. The electrons' responses are plain r²SCAN's. The spectrum is of independent electrons on a finer mesh, with the empty bands raised by HSE06's shift. The index is at 633 nm, from ε∞ in a finite field, with that spectrum's dispersion. A defect's absorption can pull a cell's index below √ε∞.", "check_against_measurements": {"summary": "Against measurements on deposited films, at their measured densities, this method's mean error, and its root-mean-square error in a change, were: Young's modulus 15% high and 31% (9 cases, and 4 with no value); index 31% high and 76% (10 cases, and 7 with no value); dielectric constant κ 4% low and 23% (13 cases, and 1 with no value). Over amorphous materials of all sorts, they were 1% high and 2% for 50 bond lengths, and 1% high and 13% for 53 coordination numbers. The index did no better than predicting no change. No formation energy or thermal conductivity was compared.", "properties": {"Young's modulus": {"bar": "missed, with an error in a change of 31%, against a bar of 22% and 143% for predicting no change", "least_change_taken_as_resolved": "37%"}, "dielectric constant κ": {"bar": "missed, with an error in a change of 23%, against a bar of 15% and 40% for predicting no change", "least_change_taken_as_resolved": "27%"}, "mean bond length": {"bar": "missed, with an error in a change of 2.7% among films, against a bar of 2% and 22% for predicting no change", "least_change_taken_as_resolved": "4%"}, "mean coordination number": {"bar": "missed, with an error in a change of 13% (15% among films), against a bar of 10% and 69% for predicting no change", "least_change_taken_as_resolved": "17%"}}, "failed": {"refractive index": "an error in a change of 76%, against a bar of 3.5% and 18% for predicting no change"}}, "caution": "Some of these results are doubtful; see the notes after them.", "atoms_in_the_cell": {"C": 11, "H": 34, "Si": 77}, "density_g_per_cm3": 2.246, "youngs_modulus_gpa": 98.867, "mean_coordination": 4.045, "mean_bond_length_angstrom": 2.266, "formation_energy_ev_per_atom": 0.161, "pressure_gpa": 5.011, "bulk_modulus_gpa": 76.862, "shear_modulus_gpa": 38.451, "hse06_gap_between_levels_at_gamma_ev": 0.443, "failures": ["It gave no response to a field. Its ε∞ was very uneven or far too large, as a level in the gap can make it, and is left out."], "structure_from_the_learned_potential": {"cubic_cell_side_angstrom": 11.986, "positions_angstrom": {"C": [[9.791, 9.404, 5.078], [4.438, 7.987, 10.444], [7.247, 10.843, 11.415], [10.86, 9.264, 3.984], [4.461, 10.159, 4.268], [3.993, 7.996, 6.393], [3.674, 7.668, 2.182], [3.426, 7.396, 3.663], [7.275, 10.007, 2.922], [5.07, 8.23, 1.93], [1.694, 9.575, 5.485]], "H": [[5.016, 7.688, 6.206], [6.91, 9.567, 6.127], [5.187, 10.346, 5.06], [8.702, 11.956, 1.958], [7.564, 10.806, 3.599], [5.456, 8.181, 10.781], [7.766, 10.183, 1.969], [9.327, 10.392, 5.003], [4.399, 7.03, 4.032], [0.228, 3.466, 5.954], [6.242, 8.021, 7.55], [7.262, 10.806, 10.326], [8.974, 8.693, 4.931], [1.696, 2.57, 8.18], [1.581, 1.948, 6.731], [7.675, 9.079, 3.316], [4.185, 6.954, 10.687], [3.926, 11.104, 4.131], [4.431, 8.09, 9.36], [6.84, 9.899, 11.766], [3.435, 7.089, 6.624], [8.981, 8.909, 9.581], [4.947, 10.889, 1.767], [5.279, 8.296, 0.861], [3.986, 8.621, 7.284], [5.81, 7.517, 2.312], [3.639, 6.705, 1.645], [1.842, 4.871, 7.154], [10.371, 9.708, 1.499], [6.677, 7.827, 4.726], [10.435, 9.767, 3.119], [7.244, 10.116, 8.435], [8.272, 10.925, 11.766], [8.068, 8.699, 0.359]], "Si": [[6.266, 1.217, 2.164], [0.465, 10.266, 4.231], [7.684, 3.576, 11.265], [2.273, 8.545, 1.287], [1.4, 10.524, 2.122], [2.722, 0.229, 1.208], [9.252, 1.34, 9.556], [0.629, 8.281, 6.403], [10.502, 9.147, 6.79], [11.212, 5.537, 10.748], [2.353, 5.891, 4.071], [6.855, 1.228, 4.563], [2.646, 3.186, 11.283], [7.584, 3.391, 4.489], [0.302, 3.113, 1.596], [9.24, 8.021, 8.409], [10.784, 6.332, 8.66], [7.554, 5.234, 6.334], [0.485, 7.063, 1.513], [6.801, 10.652, 7.13], [11.139, 7.486, 3.404], [3.307, 8.814, 4.882], [7.311, 6.519, 4.396], [3.975, 4.409, 4.834], [1.374, 9.289, 9.815], [4.007, 1.841, 2.288], [7.286, 1.725, 8.373], [8.656, 7.373, 0.594], [3.195, 9.156, 11.222], [4.473, 4.645, 8.6], [9.413, 2.099, 11.694], [6.117, 2.019, 10.424], [2.315, 5.53, 8.413], [5.104, 1.656, 6.022], [1.772, 1.092, 5.549], [10.356, 0.804, 6.444], [9.194, 4.552, 2.074], [7.23, 6.991, 7.904], [1.521, 11.284, 8.629], [4.663, 11.65, 7.245], [1.217, 4.578, 10.197], [8.022, 3.868, 8.926], [1.643, 4.977, 2.053], [1.259, 1.57, 0.14], [0.487, 2.722, 9.022], [3.628, 0.323, 9.229], [10.879, 7.495, 11.838], [0.338, 6.423, 5.069], [5.902, 4.89, 3.541], [5.614, 4.98, 1.249], [11.347, 10.707, 0.975], [11.202, 4.474, 5.537], [8.992, 6.722, 2.789], [6.082, 0.212, 11.939], [0.997, 7.42, 8.458], [6.423, 5.555, 9.49], [10.386, 11.341, 9.794], [2.446, 11.043, 6.489], [0.284, 0.714, 10.185], [7.13, 5.804, 11.682], [4.049, 2.578, 9.622], [10.573, 3.975, 0.312], [10.475, 2.56, 7.946], [7.181, 3.34, 1.808], [8.032, 0.506, 6.438], [5.449, 3.995, 6.614], [9.841, 3.475, 3.971], [5.438, 9.866, 2.715], [11.76, 0.465, 4.649], [3.449, 2.192, 4.48], [3.953, 11.371, 11.387], [11.245, 11.121, 7.723], [9.714, 4.719, 7.324], [9.924, 0.562, 1.359], [3.58, 3.927, 1.203], [11.378, 9.599, 10.963], [10.996, 1.788, 2.973]]}}, "structure_relaxed_by_dft": {"cubic_cell_side_angstrom": 11.986, "positions_angstrom": {"C": [[9.776, 9.366, 5.097], [4.427, 7.962, 10.45], [7.291, 10.805, 11.405], [10.85, 9.254, 3.998], [4.443, 10.186, 4.26], [4.013, 7.956, 6.384], [3.68, 7.684, 2.163], [3.434, 7.409, 3.648], [7.277, 10.033, 2.932], [5.084, 8.247, 1.92], [1.694, 9.554, 5.502]], "H": [[5.032, 7.622, 6.184], [6.867, 9.567, 6.085], [5.158, 10.4, 5.058], [8.665, 0.038, 1.92], [7.571, 10.784, 3.668], [5.456, 8.179, 10.75], [7.759, 10.281, 1.985], [9.285, 10.346, 5.031], [4.405, 7.027, 4.023], [0.237, 3.439, 5.918], [6.272, 8.073, 7.52], [7.343, 10.792, 10.312], [8.979, 8.626, 4.935], [1.791, 2.541, 8.227], [1.573, 1.949, 6.742], [7.682, 9.073, 3.253], [4.188, 6.934, 10.749], [3.881, 11.118, 4.1], [4.386, 8.01, 9.357], [6.867, 9.852, 11.724], [3.419, 7.056, 6.587], [9.011, 8.849, 9.648], [4.937, 10.904, 1.754], [5.295, 8.333, 0.847], [4.016, 8.562, 7.295], [5.82, 7.523, 2.298], [3.642, 6.717, 1.624], [1.83, 4.9, 7.142], [10.334, 9.729, 1.548], [6.633, 7.91, 4.681], [10.424, 9.754, 3.127], [7.281, 10.111, 8.41], [8.307, 10.883, 11.796], [8.049, 8.71, 0.434]], "Si": [[6.245, 1.226, 2.156], [0.465, 10.255, 4.245], [7.769, 3.555, 11.244], [2.279, 8.574, 1.274], [1.394, 10.539, 2.133], [2.723, 0.237, 1.204], [9.28, 1.339, 9.482], [0.631, 8.268, 6.449], [10.49, 9.122, 6.813], [11.209, 5.525, 10.759], [2.345, 5.906, 4.083], [6.859, 1.285, 4.535], [2.636, 3.184, 11.298], [7.596, 3.455, 4.499], [0.324, 3.103, 1.65], [9.232, 7.993, 8.447], [10.786, 6.305, 8.675], [7.493, 5.254, 6.281], [0.478, 7.096, 1.506], [6.796, 10.641, 7.11], [11.138, 7.472, 3.422], [3.317, 8.811, 4.883], [7.233, 6.574, 4.379], [3.948, 4.42, 4.833], [1.355, 9.33, 9.82], [3.979, 1.863, 2.299], [7.297, 1.764, 8.352], [8.64, 7.373, 0.613], [3.197, 9.17, 11.203], [4.452, 4.64, 8.646], [9.545, 2.093, 11.617], [6.159, 1.997, 10.418], [2.309, 5.528, 8.416], [5.117, 1.679, 6.024], [1.789, 1.075, 5.573], [10.351, 0.784, 6.443], [9.155, 4.497, 2.091], [7.233, 7.009, 7.856], [1.508, 11.307, 8.608], [4.679, 11.667, 7.254], [1.206, 4.56, 10.189], [7.987, 3.92, 8.895], [1.611, 5.011, 2.068], [1.243, 1.582, 0.157], [0.547, 2.676, 9.025], [3.616, 0.36, 9.221], [10.86, 7.504, 11.828], [0.342, 6.418, 5.101], [5.874, 4.911, 3.515], [5.599, 4.971, 1.226], [11.325, 10.707, 0.999], [11.202, 4.464, 5.546], [8.97, 6.69, 2.813], [6.115, 0.178, 11.922], [0.992, 7.419, 8.51], [6.416, 5.604, 9.46], [10.371, 11.346, 9.799], [2.473, 11.016, 6.525], [0.284, 0.695, 10.219], [7.15, 5.793, 11.658], [4.091, 2.585, 9.691], [10.605, 3.971, 0.345], [10.551, 2.552, 7.914], [7.147, 3.311, 1.673], [8.021, 0.5, 6.412], [5.382, 4.027, 6.633], [9.85, 3.457, 3.992], [5.434, 9.885, 2.717], [11.774, 0.45, 4.67], [3.441, 2.198, 4.493], [3.972, 11.384, 11.377], [11.25, 11.099, 7.729], [9.707, 4.706, 7.347], [9.928, 0.582, 1.355], [3.546, 3.969, 1.211], [11.362, 9.625, 10.983], [11.006, 1.775, 3.001]]}}, "notes_on_the_results": {"known_limit": "A later test found that the cells of amorphous Si₆₃H₂₈C₉ at 2.246 g/cm³ (a packing of 101) have partly unmixed. On average, Si is 93% of the atoms in a cell's richer half and 42% in the other, where a random mix would give about 70% and 56%. The means over the cells may therefore depend on their size, and needn't be a uniform film's. "}, "run_times": ["melt and quenches on learned NEPs in LAMMPS, and an anneal on PET-MAD-S 1.6, 6 runs (121 to 122 atoms): 3,312 to 3,538 s each on 4 vCPUs (Intel Xeon).", "r²SCAN+rVV10 relaxation in VASP, 6 runs (121 to 122 atoms): 585 to 937 s each on 16 vCPUs (AMD EPYC, Intel Xeon).", "r²SCAN response to a field in VASP, 2 runs (122 atoms): 3,544 to 4,075 s each on 16 vCPUs (AMD EPYC).", "r²SCAN+rVV10 force constants in VASP, 2 runs (122 atoms): 687 to 867 s each on 16 vCPUs (AMD EPYC).", "r²SCAN+rVV10 elastic constants in VASP, 6 runs (121 to 122 atoms): 904 to 1,524 s each on 16 vCPUs (AMD EPYC).", "HSE06 levels in VASP, 4 runs (121 to 122 atoms): 118 to 183 s each on 16 vCPUs (AMD EPYC).", "r²SCAN optical spectrum in VASP, 4 runs (121 to 122 atoms): 515 to 1,234 s each on 16 vCPUs (AMD EPYC, Intel Xeon).", "r²SCAN response to a field in VASP, with no result, 2 runs: 64 to 84 s each on 16 vCPUs (AMD EPYC, Intel Xeon)."]}